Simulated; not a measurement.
{"formula": "EuPdSi", "space_group": "P2_13", "property": "relaxed structure and formation energy", "method": {"name": "r²SCAN", "program": "dft", "known_error": "On alloys and other crystals with few anions or none in our tests, it missed measured formation enthalpies by 0.05 eV per atom and volumes by 1.5% on average. Its competing phases and elements may have used one too. Put on one zero, their energies agreed within 0.13 meV per atom in nine of ten, but about one magnetic run in fifty ended in another state."}, "notes": ["A learned potential took the relaxation's first steps, and DFT finished it. No distortion of lower symmetry was looked for, except any that an order of spins or orbitals brings, so the crystal may be unstable against one.", "The hull is built from a list of measured and predicted phases of these elements, in the same method. Most of those were relaxed by a learned potential and then loosely by DFT, which in a few left the potential's cell as it was.", "In our tests the cohesive energies of 22 transition metals missed by 0.4 eV per atom on average, and a compound carries its elements' errors in proportion.", "The states at the Fermi level are averaged over about 0.1 eV.", "r²SCAN puts Eu's filled 4f levels too high, which narrows the gap of a compound of divalent Eu or closes it, and its volume can be 5% too small.", "r²SCAN can choose the wrong magnetic order in a metal."], "caution": "Some of these results are doubtful; see the notes after them.", "values": {"formation_energy_eV_per_atom": -0.851, "energy_above_hull_meV_per_atom": 0, "cohesive_energy_eV_per_atom": 4.5, "band_gap_eV": 0.0, "states_at_fermi_level_per_eV_per_atom": 0.48, "unenhanced_sommerfeld_coefficient_mJ_per_K2_per_mol_of_atoms": 1.12, "density_g_per_cm3": 7.17, "volume_Å3_per_atom": 22.1, "magnetic_order": "ferromagnetic", "kind_of_order_is_decided_in_this_method": false, "net_moment_μB_per_formula_unit": 6.97, "dimensions_of_bonding": 3, "is_polar": false, "nearest_neighbours_Å": {"Pd–Si": 2.33, "Eu–Pd": 3.22}, "neighbours": {"Eu": "4 Pd (1 at 3.22 and 3 at 3.27 Å), 4 Si (3 at 3.23 and 1 at 3.26 Å) and 6 Eu at 3.93 Å [3 more Pd at 3.72 Å]", "Pd": "3 Si at 2.33 Å and 4 Eu (1 at 3.22 and 3 at 3.27 Å)", "Si": "3 Pd at 2.33 Å and 4 Eu (3 at 3.23 and 1 at 3.26 Å) [3 more Eu at 3.75 Å]"}, "shortest_distances_of_other_pairs_Å": {"Pd–Pd": 4.0}, "lowest_mixture_of_other_formulas": [{"formula": "Eu4Pd4Si3", "space_group": "C2/c", "share_of_atoms": 0.564, "formation_energy_eV_per_atom": -0.827, "structure_is_by_analogy": true}, {"formula": "Eu3Pd4Si4", "space_group": "Immm", "share_of_atoms": 0.282, "formation_energy_eV_per_atom": -0.851, "structure_is_by_analogy": true}, {"formula": "Eu2PdSi3", "space_group": "P6/mmm", "share_of_atoms": 0.154, "formation_energy_eV_per_atom": -0.807, "structure_is_from": "the Materials Project"}], "energy_above_that_mixture_meV_per_atom": -20}, "structure": {"cell": {"a": 6.425}, "sites": [["Eu", "4a", 0.1241, 0.1241, 0.1241], ["Pd", "4a", 0.4135, 0.4135, 0.4135], ["Si", "4a", 0.8313, 0.8313, 0.8313]], "relaxed_in": "r²SCAN", "before_relaxation": {"source": "a calculated one from the Materials Project", "space_group": "P2_13", "cell": {"a": 6.437}, "sites": [["Eu", "4a", 0.1239, 0.1239, 0.1239], ["Pd", "4a", 0.4131, 0.4131, 0.4131], ["Si", "4a", 0.832, 0.832, 0.832]]}}, "measured": ["The measured valence of the f ion is 2.00, by Mössbauer spectroscopy (quoted by Matar et al., Zeitschrift für Naturforschung B, 2017)."], "notes_on_the_results": {"notes": ["The formation energy is relative to distorted bcc Eu (antiferromagnetic in r²SCAN), fcc Pd (ferromagnetic in r²SCAN, unlike the real metal; the moments lower it by about 10 meV per atom) and diamond Si.", "Another structure of this formula, one built by analogy with a form of LaPdSi, in space group P2_1/c, lies 8 meV per atom above the crystal.", "The relaxed crystal is itself among the listed phases, one from the Materials Project, and the Materials Project or the COD lists a sample in its space group.", "The magnetic order is undecided, since the lowest states are too close to rank with confidence."]}, "run_times": {"relaxation_and_ground_state": ["r²SCAN single point, 3 runs (12 atoms, spin-polarised): from 14 s (32 k-points) to 28 s (256 k-points, light settings) on 4 vCPUs (AMD EPYC), summing to 70 s.", "r²SCAN single point, 10 runs (spin-polarised): from 21 s (12 atoms, 432 k-points) to 91 s (24 atoms, 6×6×6 k-mesh) on 16 vCPUs (AMD EPYC), summing to 9.3 min.", "r²SCAN relaxation (12 atoms, 128 k-points, spin-polarised, 5 steps): 20 s on 16 vCPUs (AMD EPYC).", "r²SCAN single point with band energies (12 atoms, 432 k-points, bands at 60 k-points, spin-polarised): 36 s on 16 vCPUs (AMD EPYC).", "Together these used 2.8 vCPU-hours."]}}